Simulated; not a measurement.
{"formula": "Fe2PdPt9", "space_group": "P4/mmm", "property": "electric field gradients and quadrupole couplings", "method": {"name": "r²SCAN", "program": "dft", "known_error": "In our tests on 74 crystals, none a known magnet or with a U, 83 quadrupole couplings lay typically 10% from the measured ones, but small ones can be far off, and in four salts with nearly degenerate d orbitals Fe's Mössbauer splittings were mostly 1.6 to 3 times too large."}, "notes": ["Spin–orbit coupling is left out, which can move the gradients at and beside Pt. In our tests it moved some heavy elements' by next to nothing, and Bi's in Bi₂Se₃ by over half.", "The gradients are those of the magnetic state, whose order, uneven filling of the orbitals or slight distortion can give a site a gradient or an asymmetry that the structure's symmetry forbids.", "The remaining notes are on the crystal's structure and ground state.", "r²SCAN can give a metal moments that are too large, or that the real one lacks, and can choose the wrong order."], "caution": "Some of these results are doubtful; see the notes after them.", "values": {"sites": null}, "structure": {"cell": {"a": 3.908, "c": 11.651}, "sites": [["Fe", "2g", 0, 0, 0.3304], ["Pd", "1a", 0, 0, 0], ["Pt", "1c", 0.5, 0.5, 0], ["Pt", "2e", 0, 0.5, 0.5], ["Pt", "2h", 0.5, 0.5, 0.3364], ["Pt", "4i", 0, 0.5, 0.1731]], "relaxed_in": "r²SCAN", "starting_structure": "a calculated one from the Alexandria database"}, "ground_state": {"method": "r²SCAN", "program": "dft", "energy_above_hull_meV_per_atom": 0, "magnetic_order": "ferromagnetic"}, "notes_on_the_results": {"notes": ["The gradients are for atoms at rest. Vzz is the tensor's principal value of largest size, in 10²¹ V/m², and η its asymmetry. A site's number counts its element's sites in the structure's order. None is given as a value, since a gradient at Pt didn't settle.", "The gradient at Pt1 didn't settle, since its Vzz of about +0.51 changes by 0.70 on a coarser mesh of k-points.", "At Pt2, Vzz = −7.44 at right angles to c and η = 0.10.", "At Pt3, Vzz = −6.62 along c and η = 0.", "At Pt4, Vzz = −2.23 at right angles to c and η = 0.20. A coarser mesh of k-points changes it by 10%.", "By Löwdin's projections, Pt2's d orbitals hold 9.00 electrons, and dxy + dx²−y² − (dxz + dyz)/2 − dz² is +0.09, with z along the axis of Vzz; Pt3's d orbitals hold 8.98 electrons, and dxy + dx²−y² − (dxz + dyz)/2 − dz² is +0.07, with z along the axis of Vzz; Pt4's d orbitals hold 8.98 electrons, and dxy + dx²−y² − (dxz + dyz)/2 − dz² is +0.06, with z along the axis of Vzz. These counts move charge from anions to cations, so they compare only between sites with like neighbours, and to about 0.03 electron. A positive imbalance makes Vzz more positive, but uneven p orbitals, which aren't counted, often outweigh it.", "Vzz at other sites: Fe −0.24, Pd −0.95. Vzz at Pd is unsure, since it changes much with the k-points.", "At another element's site that isn't called unsure, a coarser mesh of k-points may change the gradient by up to a quarter, or by 0.04 × 10²¹ V/m² where it is small."]}, "run_times": {"this_property": ["r²SCAN single point with electric field gradients, 2 runs (12 atoms, spin-polarised, 800 eV cutoff): 56 s (486 k-points) and 1.8 min (1,024 k-points) on 16 vCPUs (AMD EPYC).", "r²SCAN single point (12 atoms, 648 k-points, spin-polarised): 52 s on 16 vCPUs (AMD EPYC).", "Together these used 58 vCPU-minutes."]}}